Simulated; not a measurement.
{"formula": "Hf3MoC4", "space_group": "R-3m", "property": "electric field gradients and quadrupole couplings", "method": {"name": "r²SCAN", "program": "dft", "known_error": "In our tests on 74 crystals, 83 quadrupole couplings of various elements lay typically 10% from the measured ones, and within 25% four times in five, though small ones can be far off."}, "notes": ["The gradients are for atoms at rest. Vzz is the tensor's principal value of largest size. A coupling is the size of eQVzz/h, for the isotope's tabulated quadrupole moment Q (Stone, IAEA, INDC(NDS)-0833, 2021). A site's number counts its element's sites in the structure's order.", "Spin–orbit coupling is left out, which can move the gradients at and beside Hf. In our tests it moved some heavy elements' by next to nothing, and Bi's in Bi₂Se₃ by over half."], "caution": "Some of these results are doubtful; see the notes after them.", "structure": {"cell": {"a": 3.229, "c": 31.555}, "sites": [["Hf", "3a", 0, 0, 0], ["Hf", "6c", 0, 0, 0.2477], ["Mo", "3b", 0, 0, 0.5], ["C", "6c", 0, 0, 0.1281], ["C", "6c", 0, 0, 0.3762]], "relaxed_in": "r²SCAN", "starting_structure": "a calculated one, made by putting other elements into a structure from the Materials Project or the Crystallography Open Database and relaxing it with the learned potential PET-OMat"}, "values": {"sites": {"Hf1": {"Vzz_1e21_V_per_m2": -0.75, "asymmetry": 0.0, "Vzz_axis": "along c", "isotope": "177Hf", "quadrupole_coupling_size_MHz": 61.3, "highest_NQR_line_MHz": 13.1}, "Hf2": {"Vzz_1e21_V_per_m2": 3.74, "asymmetry": 0.0, "Vzz_axis": "along c", "isotope": "177Hf", "quadrupole_coupling_size_MHz": 304, "highest_NQR_line_MHz": 65.2}, "Mo": {"Vzz_1e21_V_per_m2": -7.5, "asymmetry": 0.0, "isotope": "95Mo", "quadrupole_coupling_size_MHz": 3.99, "highest_NQR_line_MHz": 1.2}, "C1": {"Vzz_1e21_V_per_m2": -0.54, "asymmetry": 0.0}, "C2": {"Vzz_1e21_V_per_m2": 0.05, "asymmetry": 0.0}}}, "ground_state": {"method": "r²SCAN", "program": "dft", "energy_above_hull_meV_per_atom": 64, "magnetic_order": "none"}, "notes_on_the_results": {"notes": ["At Mo, C1 and C2, a coarser mesh of k-points may change the gradient by up to a quarter, or by 0.04 × 10²¹ V/m² where it is small."]}, "run_times": {"this_property": ["r²SCAN single point with electric field gradients (8 atoms, 5,292 k-points): 21 s on 16 vCPUs (AMD EPYC).", "r²SCAN single point with electric field gradients (8 atoms, 2,000 k-points): 33 s on 4 vCPUs (AMD EPYC).", "Together these used 7.8 vCPU-minutes."]}}